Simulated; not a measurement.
{"material": "amorphous Si₃₁As₂₄Se₄₅", "nominal_atomic_percent": {"As": 24.0, "Se": 45.0, "Si": 31.0}, "how_its_cells_were_made": "A learned potential (a NEP) cooled 6 melts of about 100 atoms (starting temperature 1200 K) at 0.7 K/ps, under 0.3 GPa, and another, PET-MAD, annealed them. VASP, in r²SCAN+rVV10 without spin, then relaxed each glass's atoms and volume at 0 K. The melts were cooled under a load, which was chosen to bring six trial glasses near their measured densities. So fast a quench leaves more disorder than a real glass has, and the composition may really crystallise or unmix.", "cell": "Number 2 of 6. One cell's values scatter about the glass's.", "atoms_in_the_cell": {"As": 24, "Se": 45, "Si": 31}, "structure": {"method": "A learned potential's quench, last relaxed in r²SCAN+rVV10 by our DFT code.", "cubic_cell_side_angstrom": 14.114, "positions_angstrom": {"As": [[8.78, 11.04, 1.95], [14.06, 1.6, 2.47], [12.68, 8.51, 7.29], [11.91, 10.58, 3.21], [13.67, 10.62, 6.4], [6.48, 10.95, 5.27], [9.76, 0.57, 13.83], [3.19, 7.45, 3.16], [0.67, 9.0, 9.69], [1.95, 5.6, 1.95], [12.77, 13.74, 1.77], [2.7, 13.8, 11.6], [1.09, 13.44, 13.43], [3.99, 1.86, 9.6], [11.43, 6.08, 12.23], [1.91, 9.62, 2.48], [1.18, 3.82, 12.99], [6.78, 8.76, 8.08], [12.15, 12.93, 4.04], [11.6, 6.72, 4.19], [14.02, 9.53, 4.22], [10.56, 7.97, 6.06], [1.67, 1.37, 0.65], [7.68, 0.61, 1.01]], "Se": [[2.2, 12.21, 8.11], [0.93, 6.13, 12.14], [11.84, 12.11, 9.96], [3.53, 8.2, 13.64], [10.28, 12.31, 13.59], [13.08, 5.24, 8.82], [5.93, 0.62, 5.6], [9.34, 4.02, 3.55], [1.04, 5.91, 5.49], [8.96, 3.68, 0.13], [13.35, 10.7, 12.75], [5.73, 5.36, 1.33], [12.56, 4.7, 1.59], [9.92, 4.54, 7.09], [9.66, 1.02, 5.78], [2.79, 2.38, 7.52], [4.94, 13.82, 9.01], [1.12, 2.79, 10.82], [2.56, 9.87, 10.93], [12.19, 1.84, 8.95], [6.22, 1.61, 12.05], [8.82, 7.65, 8.76], [7.69, 5.26, 11.43], [4.37, 12.94, 0.22], [7.58, 7.85, 3.56], [13.86, 8.08, 0.78], [10.53, 8.09, 1.19], [3.2, 9.0, 6.65], [4.51, 5.55, 5.96], [11.93, 3.72, 12.2], [2.64, 5.94, 8.9], [3.49, 11.05, 3.63], [7.07, 12.4, 11.82], [6.62, 10.56, 1.0], [8.7, 8.91, 12.17], [10.26, 11.52, 6.7], [4.41, 2.54, 2.71], [1.35, 0.69, 4.22], [13.12, 0.39, 12.59], [7.19, 11.04, 8.85], [3.6, 3.81, 13.08], [5.71, 3.61, 9.0], [5.62, 8.01, 10.05], [8.36, 0.84, 8.99], [12.73, 3.19, 5.46]], "Si": [[4.73, 7.42, 1.32], [11.98, 3.65, 7.59], [1.46, 10.1, 7.72], [10.96, 4.59, 5.05], [2.93, 0.76, 2.57], [3.78, 4.2, 1.22], [4.32, 12.97, 2.58], [10.88, 1.08, 1.8], [7.71, 7.43, 10.72], [12.07, 12.5, 12.23], [1.84, 12.03, 10.41], [10.03, 14.06, 3.76], [7.84, 0.07, 6.83], [6.69, 0.06, 10.41], [9.22, 5.62, 13.09], [6.87, 8.35, 1.42], [6.31, 13.84, 13.42], [13.13, 3.48, 10.26], [10.61, 3.48, 1.73], [8.12, 13.16, 2.73], [13.5, 7.42, 5.35], [2.76, 6.77, 6.8], [12.09, 6.62, 0.36], [1.63, 6.94, 0.01], [3.94, 4.34, 7.84], [8.64, 7.63, 14.08], [13.83, 11.08, 10.53], [8.22, 10.01, 3.99], [10.34, 10.02, 4.99], [6.23, 13.02, 4.08], [7.97, 11.85, 6.87]]}}, "density": {"method": "The volume that VASP's r²SCAN+rVV10 gave after the learned potential's quench.", "known_error": "It was about 4% under the measured density in 32 chalcogenide glasses and films.", "g_per_cm3": 3.68}, "thermal_conductivity": {"method": "Calculated by the harmonic theory of Allen and Feldman, in r²SCAN+rVV10 without spin, by our plane-wave PAW DFT code. That relaxed the cell's atoms again at its volume, to 0.003 eV/Å, and found its force constants by perturbation theory, at 300 eV and Γ. They were interpolated to 4×4×4 wavevectors. The long-ranged forces of the Born charges are left out in this cell, where the filled and empty levels at that k-point, which may be a defect's, lie within 0.5 eV, and the levels there are smeared by 0.05 eV. A mode's diffusivity sums its couplings to the others by the heat flux, and we gave that sum's delta function a Gaussian's standard deviation of 0.54 meV, which is four spacings of the lower half of the modes. The modes have Bose–Einstein statistics, and the structure is frozen at every temperature. Anharmonicity, the long free paths of sound waves, any electrons' heat and a film's interfaces are left out.", "known_error": "It usually reads low, and it failed its check on changes. For about 35 chalcogenide glasses and films at room temperature, it gave a median of about 0.75 of the measured value, and 0.6 to 1.15 for eight in ten. Most bulk selenides read about 0.7, as did Ge₂Sb₂Te₅, the best-measured film, while one laboratory's films and two Te-rich glasses mostly read high. It followed the changes among bulk Ge–Ga–Se glasses, but among like tellurides it did worse than assuming none. Other temperatures are unchecked, and many such glasses soften or crystallise below 600 K.", "at_300_k_w_per_m_k": 0.169, "along_x_y_and_z_at_300_k_w_per_m_k": [0.153, 0.163, 0.19], "by_temperature_w_per_m_k": {"100 K": 0.145, "150 K": 0.157, "200 K": 0.163, "250 K": 0.167, "300 K": 0.169, "400 K": 0.171, "500 K": 0.172, "600 K": 0.173}}, "run_times": ["r²SCAN+rVV10 relaxation, perturbation theory and Allen–Feldman sums in our DFT code (100 atoms): 829 s on 16 vCPUs (AMD EPYC)."]}